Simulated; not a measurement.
{"formula": "ScHf2Ga2", "space_group": "P4/mbm", "property": "magnetic ground state among collinear orders", "method": {"name": "r²SCAN", "program": "dft", "known_error": "On metals with no moment on V to Ni or in an f shell in our tests, it told rightly whether a magnet has a net moment or is an antiferromagnet in 4 of 7, gave moments to 7 of 18 that have no magnetic order, and made weak magnets' moments several times too large. Its competing phases and elements may have used any of our builds. Put on one zero, their energies agreed within 0.13 meV per atom in nine of ten, but about one magnetic run in fifty ended in another state."}, "notes": ["The moments are spins alone, and a site's is that within a sphere whose radius is about 0.4 of its atom's shortest bond.", "The values with spin–orbit coupling rest on a further run, with no atom moved and the spins started along c. All the others leave it out.", "The polarisation is averaged over about 0.1 eV."], "caution": "Some of these results are doubtful; see the notes after them.", "values": {"magnetic_order": "ferromagnetic", "kind_of_order_is_decided_in_this_method": true, "net_moment_μB_per_formula_unit": 1.12, "magnetisation_T": 0.13, "site_moments_μB": {"Sc": 0.27, "Hf": 0.15}, "spin_polarisation_at_fermi_level_percent": 39, "with_spin_orbit": {"sizes_of_spin_moments_μB": {"Sc": 0.24}, "net_spin_moment_μB_per_formula_unit": 0.96}, "without_it_on_the_same_k_points": {"sizes_of_spin_moments_μB": {"Sc": 0.26}, "net_spin_moment_μB_per_formula_unit": 1.05}, "list_of_orders": [{"order": "parallel spins", "energy_meV_per_magnetic_atom": 0}, {"order": "no moments", "energy_meV_per_magnetic_atom": 10.3}]}, "structure": {"cell": {"a": 7.188, "c": 3.76}, "sites": [["Sc", "2a", 0, 0, 0], ["Hf", "4h", 0.1752, 0.6752, 0.5], ["Ga", "4g", 0.3762, 0.8762, 0]], "relaxed_in": "r²SCAN", "starting_structure": "a calculated one from the Alexandria database"}, "ground_state": {"method": "r²SCAN", "program": "dft", "energy_above_hull_meV_per_atom": 55}, "notes_on_the_results": {"notes": ["By their coarse meshes of k-points, the list's energies can be several meV off.", "DFT often gives a metal weak moments that the real one lacks, so this one's may not be real.", "This is the lowest state found from 14 collinear starts. The list's distances and energies, per Sc or Hf atom, are from rougher runs with fewer k-points, on the structure relaxed from parallel spins. With the two compared states relaxed and with the full k-points, the best other state lies 7.2 meV per Sc or Hf atom higher."]}}